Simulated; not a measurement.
{"series": "Capture at the (-2/-3) level of B_Ga in zinc-blende GaAs, alone and with a neighbouring defect", "what_changes": "the neighbour", "about": "These values are gathered from the members' own records, and the series may have further members that aren't given here. A pair of members is compared in the methods that have both. The methods disagree on it if two put it in opposite orders, each by more than any stated margin, and it's otherwise too close to tell if one is within that margin. Signs are counted likewise. A percentage is null where the mean size is within the margin. Agreement between methods doesn't show that they're right.", "quantities": [{"quantity": "the level above the valence band, in eV", "methods_and_checks": ["DFT, in supercells of 120 to 224 sites, with the screened hybrid HSE06, r²SCAN with 1/ε∞ of exact exchange (DD-r²SCAN), the middle-range hybrid HISS and plain r²SCAN. Each has its own band edges and its own curves, along the line between the two charges' minima. A small v is a vacancy. HSE06's levels passed their lab check, missing 55 measured ones, mostly in Si, Ge and GaN, by 0.13 eV on average (10% of the gap), while HISS's and r²SCAN's failed it. HSE06's differences within a host missed by 0.14 eV, nearly their own mean size, its only three in oxides were about 0.4 eV too shallow, and no gate oxide or silicon nitride was checked."], "members": [{"member": "B_Ga–v_Ga", "note": "Its own record has further notes.", "HSE06": 0.75, "HISS": 0.96, "r²SCAN": 0.6}, {"member": "B_Ga–O_As", "note": "-2 is never the stable charge. Its own record has further notes. In B_Ga–O_As(-3), O has left its site.", "HSE06": 0.99, "DD-r²SCAN": 0.99, "HISS": 1.15, "r²SCAN": 0.77}]}, {"quantity": "the mean of the two charges' relaxation energies, in eV", "methods_and_checks": ["DFT, in supercells of 120 to 224 sites, with the screened hybrid HSE06, r²SCAN with 1/ε∞ of exact exchange (DD-r²SCAN), the middle-range hybrid HISS and plain r²SCAN. Each has its own band edges and its own curves, along the line between the two charges' minima. A small v is a vacancy. These missed their lab check: 20 in HSE06, mostly in GaN, were too large by 0.17 eV on average (53% of their mean), as an offset and not a factor, though changes within a host were good to 28%."], "members": [{"member": "B_Ga–v_Ga", "note": "Its own record has further notes."}, {"member": "B_Ga–O_As", "note": "-2 is never the stable charge. Its own record has further notes. In B_Ga–O_As(-3), O has left its site."}]}, {"quantity": "the classical barrier to capturing an electron, in eV, where the level is in the gap and the curves give one under 2.5", "methods_and_checks": ["DFT, in supercells of 120 to 224 sites, with the screened hybrid HSE06, r²SCAN with 1/ε∞ of exact exchange (DD-r²SCAN), the middle-range hybrid HISS and plain r²SCAN. Each has its own band edges and its own curves, along the line between the two charges' minima. A small v is a vacancy. These missed their lab check: half of 16 in HSE06 were 0.12 to 2.3 eV where the measured activation energy is under 0.09, so a high one doesn't show that the real capture is slow."], "members": [{"member": "B_Ga–v_Ga", "note": "Its own record has further notes.", "r²SCAN": 0.08}, {"member": "B_Ga–O_As", "note": "-2 is never the stable charge. Its own record has further notes. In B_Ga–O_As(-3), O has left its site.", "HSE06": 0.01, "DD-r²SCAN": 0.01, "HISS": 0.06, "r²SCAN": 0.0}]}, {"quantity": "the classical barrier to capturing a hole, in eV, where the level is in the gap and the curves give one under 2.5", "methods_and_checks": ["DFT, in supercells of 120 to 224 sites, with the screened hybrid HSE06, r²SCAN with 1/ε∞ of exact exchange (DD-r²SCAN), the middle-range hybrid HISS and plain r²SCAN. Each has its own band edges and its own curves, along the line between the two charges' minima. A small v is a vacancy. These missed their lab check: half of 16 in HSE06 were 0.12 to 2.3 eV where the measured activation energy is under 0.09, so a high one doesn't show that the real capture is slow."], "members": [{"member": "B_Ga–v_Ga", "note": "Its own record has further notes. HSE06's and r²SCAN's rest on an extended curve."}, {"member": "B_Ga–O_As", "note": "-2 is never the stable charge. Its own record has further notes. In B_Ga–O_As(-3), O has left its site. HSE06's, DD-r²SCAN's, HISS's and r²SCAN's rest on an extended curve."}]}]}